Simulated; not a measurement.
{"series": "CHCN* → CH* + CN*, on the clean faces of conductors", "what_changes": "the face", "about": "These values are gathered from the members' own records, and the series may have further members that aren't given here. A pair of members is compared in the methods that have both. The methods disagree on it if two put it in opposite orders, each by more than any stated margin, and it's otherwise too close to tell if one is within that margin. Signs are counted likewise. A percentage is null where the mean size is within the margin. Agreement between methods doesn't show that they're right.", "quantities": [{"quantity": "the reaction's energy, in eV", "methods_and_checks": ["Plane-wave PAW DFT. rev-vdW-DF2 made the structures and vibrations, from starts that learned potentials proposed, and r²SCAN+rVV10, optB88-vdW and RPBE are single points on those structures. optB88-vdW is close kin to rev-vdW-DF2, so their agreement shows little, and RPBE has no dispersion, so it binds large fragments too weakly. A star marks what is adsorbed. Each fragment is alone in its cell on a clean face, where a film that grows is crowded and rough. Energies are electronic, with no zero-point energy unless they say so. Against 9 binding energies of H, O and small molecules on Ru, Rh and Ir, derived from measurements, the mean absolute error was 0.33 eV (29% of the mean size) in rev-vdW-DF2, 0.49 (43%) in r²SCAN+rVV10, 0.33 (29%) in optB88-vdW and 0.29 (25%) in RPBE. In rev-vdW-DF2, all of them were too strong. RPBE's error is mostly that of NH₃ and two alkanes, which it binds too weakly or not at all. In rev-vdW-DF2, 7 differences between them of over 0.2 eV (0.61 on average) were 25% off, and 100% had the right sign. So rev-vdW-DF2 missed our pass mark (0.2 eV and 25%, with differences under 50% off and 85% right in sign). Trends between faces are barely tested. No measured case had a halogen, a precursor or a large ligand, or was on Mo or a compound."], "members": [{"member": "Co(0001)", "rev-vdW-DF2": -0.37, "r²SCAN+rVV10": -0.04, "optB88-vdW": -0.41, "RPBE": -0.31}, {"member": "CoSi₂(110)", "rev-vdW-DF2": 0.31, "r²SCAN+rVV10": 0.13, "optB88-vdW": 0.3, "RPBE": 0.24}, {"member": "CoSi₂(111)", "rev-vdW-DF2": 0.85, "r²SCAN+rVV10": 0.81, "optB88-vdW": 0.88, "RPBE": 0.99}, {"member": "Cu(111)", "rev-vdW-DF2": 0.68, "r²SCAN+rVV10": 0.76, "optB88-vdW": 0.64, "RPBE": 0.48}, {"member": "HfN(100)", "rev-vdW-DF2": 1.28, "r²SCAN+rVV10": 1.32, "optB88-vdW": 1.33, "RPBE": 1.48}, {"member": "Mo(110)", "rev-vdW-DF2": -0.94, "r²SCAN+rVV10": -1.07, "optB88-vdW": -0.98, "RPBE": -0.98}, {"member": "Ni(111)", "rev-vdW-DF2": -0.26, "r²SCAN+rVV10": -0.31, "optB88-vdW": -0.27, "RPBE": -0.22}, {"member": "NiAl(100)", "rev-vdW-DF2": 0.13, "r²SCAN+rVV10": 0.22, "optB88-vdW": 0.06, "RPBE": 0.26}, {"member": "NiSi(010)", "rev-vdW-DF2": -0.18, "r²SCAN+rVV10": -0.22, "optB88-vdW": -0.19, "RPBE": -0.09}, {"member": "NiSi₂(111)", "rev-vdW-DF2": 0.86, "r²SCAN+rVV10": 1.02, "optB88-vdW": 0.78, "RPBE": 0.68}, {"member": "RuAl(100)", "rev-vdW-DF2": 1.07, "r²SCAN+rVV10": 1.12, "optB88-vdW": 1.05, "RPBE": 0.91}, {"member": "RuAl(110)", "rev-vdW-DF2": -0.84, "r²SCAN+rVV10": -1.0, "optB88-vdW": -0.85, "RPBE": -0.83}, {"member": "TiN(100)", "rev-vdW-DF2": 1.14, "r²SCAN+rVV10": 1.21, "optB88-vdW": 1.18, "RPBE": 1.3}, {"member": "W(110)", "rev-vdW-DF2": -1.27, "r²SCAN+rVV10": -1.48, "optB88-vdW": -1.31, "RPBE": -1.34}, {"member": "η₂-CuAl(001)", "rev-vdW-DF2": 0.65, "r²SCAN+rVV10": 0.56, "optB88-vdW": 0.61, "RPBE": 0.65}], "agreement": {"margin": 0.05, "all methods but RPBE": {"on_each_member's_sign": {"agree": 14, "disagree": 0, "too_close_to_tell": 1}, "on_each_pair's_order": {"agree": 99, "disagree": 4, "too_close_to_tell": 2}}, "all methods": {"on_each_member's_sign": {"agree": 14, "disagree": 0, "too_close_to_tell": 1}, "on_each_pair's_order": {"agree": 97, "disagree": 6, "too_close_to_tell": 2}}, "r²SCAN+rVV10 against rev-vdW-DF2": {"on_each_member's_sign": {"agree": 14, "disagree": 0, "too_close_to_tell": 1}, "on_each_pair's_order": {"agree": 99, "disagree": 3, "too_close_to_tell": 3}, "mean_difference": -0.00533, "mean_absolute_difference_as_percent_of_the_mean_size": 15.9, "mean_absolute_difference_in_changes_between_members_as_percent_of_their_mean_size": 17.2}, "optB88-vdW against rev-vdW-DF2": {"on_each_member's_sign": {"agree": 15, "disagree": 0}, "on_each_pair's_order": {"agree": 103, "disagree": 0, "too_close_to_tell": 2}, "mean_difference": -0.0193, "mean_absolute_difference_as_percent_of_the_mean_size": 4.9, "mean_absolute_difference_in_changes_between_members_as_percent_of_their_mean_size": 4.4}, "RPBE against rev-vdW-DF2": {"on_each_member's_sign": {"agree": 15, "disagree": 0}, "on_each_pair's_order": {"agree": 100, "disagree": 1, "too_close_to_tell": 4}, "mean_difference": 0.00733, "mean_absolute_difference_as_percent_of_the_mean_size": 14.3, "mean_absolute_difference_in_changes_between_members_as_percent_of_their_mean_size": 15.6}}}, {"quantity": "the barrier, as the rise from the reactants to the highest of them, the top and the products, in eV", "methods_and_checks": ["Plane-wave PAW DFT. rev-vdW-DF2 made the structures and vibrations, from starts that learned potentials proposed, and r²SCAN+rVV10, optB88-vdW and RPBE are single points on those structures. optB88-vdW is close kin to rev-vdW-DF2, so their agreement shows little, and RPBE has no dispersion, so it binds large fragments too weakly. A star marks what is adsorbed. Each fragment is alone in its cell on a clean face, where a film that grows is crowded and rough. Energies are electronic, with no zero-point energy unless they say so. Against 15 barriers of small molecules on Ru, Rh, Ir and NiAl, derived from measurements (three are those of functionals that match molecular beams, one of them RPBE), the mean absolute error was 0.41 eV (46% of the mean size) in rev-vdW-DF2, 0.50 (55%) in r²SCAN+rVV10, 0.35 (39%) in optB88-vdW and 0.16 (18%) in RPBE. On average rev-vdW-DF2 put the 7 from the gas 0.56 eV (77%) too low, the 5 splittings on the surface 0.29 eV (31%) too low and the 3 recombinations 0.28 eV (22%) too high. In rev-vdW-DF2, 29 differences between them of over 0.2 eV (0.87 on average) were 58% off, and 86% had the right sign. So rev-vdW-DF2 missed our pass mark (0.2 eV and 25%, with differences under 50% off and 85% right in sign). RPBE met it. Trends between faces are barely tested. No measured case had a halogen, a precursor or a large ligand, or was on Mo or a silicide."], "members": [{"member": "Co(0001)", "note": "The C–C distance is already 2.13 Å in the minimum before this saddle, which is past what counts as a bond.", "rev-vdW-DF2": 0.61, "r²SCAN+rVV10": 0.8, "optB88-vdW": 0.58, "RPBE": 0.67}, {"member": "CoSi₂(110)", "rev-vdW-DF2": 1.22, "r²SCAN+rVV10": 1.36, "optB88-vdW": 1.19, "RPBE": 1.2}, {"member": "CoSi₂(111)", "rev-vdW-DF2": 1.36, "r²SCAN+rVV10": 1.49, "optB88-vdW": 1.35, "RPBE": 1.44}, {"member": "Cu(111)", "rev-vdW-DF2": 1.51, "r²SCAN+rVV10": 1.62, "optB88-vdW": 1.49, "RPBE": 1.38}, {"member": "HfN(100)", "rev-vdW-DF2": 2.53, "r²SCAN+rVV10": 2.55, "optB88-vdW": 2.46, "RPBE": 2.59}, {"member": "Mo(110)", "rev-vdW-DF2": 0.45, "r²SCAN+rVV10": 0.45, "optB88-vdW": 0.43, "RPBE": 0.44}, {"member": "Ni(111)", "rev-vdW-DF2": 0.77, "r²SCAN+rVV10": 0.77, "optB88-vdW": 0.76, "RPBE": 0.75}, {"member": "NiAl(100)", "rev-vdW-DF2": 1.8, "r²SCAN+rVV10": 1.94, "optB88-vdW": 1.72, "RPBE": 1.77}, {"member": "NiSi(010)", "rev-vdW-DF2": 1.0, "r²SCAN+rVV10": 1.1, "optB88-vdW": 1.04, "RPBE": 1.08}, {"member": "NiSi₂(111)", "rev-vdW-DF2": 1.81, "r²SCAN+rVV10": 1.98, "optB88-vdW": 1.76, "RPBE": 1.8}, {"member": "RuAl(100)", "rev-vdW-DF2": 1.95, "r²SCAN+rVV10": 1.92, "optB88-vdW": 2.08, "RPBE": 2.21}, {"member": "RuAl(110)", "rev-vdW-DF2": 0.49, "r²SCAN+rVV10": 0.45, "optB88-vdW": 0.5, "RPBE": 0.51}, {"member": "TiN(100)", "rev-vdW-DF2": 2.09, "r²SCAN+rVV10": 2.39, "optB88-vdW": 2.19, "RPBE": 2.12}, {"member": "W(110)", "rev-vdW-DF2": 0.35, "r²SCAN+rVV10": 0.36, "optB88-vdW": 0.33, "RPBE": 0.35}, {"member": "η₂-CuAl(001)", "rev-vdW-DF2": 2.12, "r²SCAN+rVV10": 2.2, "optB88-vdW": 2.05, "RPBE": 2.14}], "agreement": {"margin": 0.05, "all methods but RPBE": {"on_each_member's_sign": {"agree": 15, "disagree": 0}, "on_each_pair's_order": {"agree": 98, "disagree": 1, "too_close_to_tell": 6}}, "all methods": {"on_each_member's_sign": {"agree": 15, "disagree": 0}, "on_each_pair's_order": {"agree": 96, "disagree": 4, "too_close_to_tell": 5}}, "r²SCAN+rVV10 against rev-vdW-DF2": {"on_each_member's_sign": {"agree": 15, "disagree": 0}, "on_each_pair's_order": {"agree": 99, "disagree": 1, "too_close_to_tell": 5}, "mean_difference": 0.088, "mean_absolute_difference_as_percent_of_the_mean_size": 7.3, "mean_absolute_difference_in_changes_between_members_as_percent_of_their_mean_size": 13.2}, "optB88-vdW against rev-vdW-DF2": {"on_each_member's_sign": {"agree": 15, "disagree": 0}, "on_each_pair's_order": {"agree": 101, "disagree": 0, "too_close_to_tell": 4}, "mean_difference": -0.00867, "mean_absolute_difference_as_percent_of_the_mean_size": 3.4, "mean_absolute_difference_in_changes_between_members_as_percent_of_their_mean_size": 7.7}, "RPBE against rev-vdW-DF2": {"on_each_member's_sign": {"agree": 15, "disagree": 0}, "on_each_pair's_order": {"agree": 99, "disagree": 3, "too_close_to_tell": 3}, "mean_difference": 0.026, "mean_absolute_difference_as_percent_of_the_mean_size": 4.1, "mean_absolute_difference_in_changes_between_members_as_percent_of_their_mean_size": 10.4}}}]}